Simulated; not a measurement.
{"formula": "Cs3Pb2I2Cl5", "space_group": "I4/mmm", "property": "refractive index and optical absorption", "method": {"name": "r²SCAN with spin–orbit coupling, by independent particles, with the shift that would give HSE06's gap without the coupling, and without excitons, local fields or phonons", "program": "dft", "known_error": "In our tests it missed 15 measured gaps of compounds of Tl, Pb or Bi by 0.4 eV on average, mostly too low, and eight refractive indices were 4% too high."}, "notes": ["Each transition is smeared by 0.1 eV, which limits how well an onset is placed.", "If this is a halide perovskite, its gap with the coupling is far too narrow: in our tests by 0.5 eV with germanium, and in static cubic cells by 1.1 to 2.1 with tin and 1.5 with lead.", "The remaining notes are on the crystal's structure and ground state.", "Without spin–orbit coupling, the gap in r²SCAN+rVV10 of a halide of Tl or Pb is typically about 10% too narrow.", "With spin–orbit coupling a gap in r²SCAN+rVV10 is usually too narrow, so it needn't be nearer the real one than the gap without."], "caution": "Some of these results are doubtful; see the notes after them.", "structure": {"cell": {"a": 5.627, "c": 29.849}, "sites": [["Cs", "2a", 0, 0, 0], ["Cs", "4e", 0, 0, 0.1709], ["Pb", "4e", 0, 0, 0.4052], ["I", "4e", 0, 0, 0.2987], ["Cl", "2b", 0, 0, 0.5], ["Cl", "8g", 0, 0.5, 0.0888]], "relaxed_in": "r²SCAN+rVV10", "starting_structure": "a calculated one from the Alexandria database"}, "values": {"refractive_index_at_long_wavelengths": 1.98, "electronic_permittivity": 3.94, "refractive_index_at_589_nm": 2.15, "refractive_index_at_589_nm_by_polarisation": {"across c": 2.1, "along c": 2.25}, "birefringence_at_long_wavelengths": 0.099, "birefringence_at_589_nm": 0.148, "abbe_number": null, "onset_of_direct_absorption_at_1_per_μm_eV": 1.97, "onset_above_band_gap_eV": 0.0, "onset_of_direct_absorption_at_10_per_μm_eV": 3.23, "direct_absorption_at_589_nm_per_μm": 2.7, "efficiency_of_an_ideal_solar_cell_0.5_μm_thick_by_direct_absorption_percent": 22.1}, "ground_state": {"method": "r²SCAN+rVV10", "program": "dft", "energy_above_hull_meV_per_atom": 7, "magnetic_order": "none"}, "notes_on_the_results": {"notes": ["Every transition is moved up by 0.33 eV, which without the coupling would make the least direct gap 2.97 eV, as in HSE06. The coupling narrows r²SCAN's least direct gap by 1.00 eV, to 1.65 eV, which the shift makes 1.97 eV. It narrows r²SCAN's band gap by 1.00 eV, and the same change turns the 2.97 eV in HSE06 into 1.97 eV.", "The polarisations' onsets lie close together: their spread, from where one reaches 1 per μm to where all do, is 0.05 eV.", "Up to 9 eV, the mean ε₂, smoothed by 0.1 eV, has peaks of 3.2 at 4.4 eV and 3.3 at 7.2 eV.", "Light of 589 nm lies above the direct gap, so the index there is the real part of a complex one, which we haven't tested and which can change fast with the wavelength. The mean index rises by 0.0122 from 656 to 486 nm, for an Abbe number of 94.7, which doesn't count, since the crystal absorbs at or near those wavelengths.", "Sunlight (AM1.5G) offers 15.2 mA/cm² above the band gap of 1.97 eV, of which a film 500 nm thick on a mirror, with no reflection at its front, absorbs 14.4. With only the radiative loss of a perfect absorber with that gap, a film's efficiency would be 22.1%.", "Without the coupling, by the same functional and shift, absorption would reach 1 per μm at 2.97 eV, which is at its band gap of 2.97 eV; the spread between polarisations would be 0.49 eV; the index at 589 nm would be 2.02; the Abbe number would be 11.7; a film's efficiency would be 4.7%."]}, "run_times": {"this_property": ["r²SCAN single point, 2 runs (12 atoms): 10 s (25 k-points) and 17 s (100 k-points) on 4 vCPUs (AMD EPYC).", "r²SCAN single point with band energies, 2 runs (12 atoms, 25 k-points): 12 s (bands at 7 k-points) and 21 s (bands at 29 k-points) on 4 vCPUs (AMD EPYC).", "HSE06 single point with band energies (12 atoms, 25 k-points, bands at 2 k-points): 17 s on 16 vCPUs (AMD EPYC).", "r²SCAN+SOC single point with band energies (12 atoms, 25 k-points, with a search for the band edges over many further k-points): 11 s on 16 vCPUs (AMD EPYC).", "r²SCAN+SOC single point with independent-particle optics (12 atoms, 49 k-points, 3,136-point k-mesh for the optics, 282 bands): 16 min on 16 vCPUs (AMD EPYC).", "r²SCAN single point with independent-particle optics (12 atoms, 49 k-points, 3,136-point k-mesh for the optics, 141 bands): 84 s on 16 vCPUs (AMD EPYC).", "r²SCAN single point with independent-particle optics (12 atoms, 49 k-points, 141 bands, k·p interpolation between the k-points): 59 s on 4 vCPUs (AMD EPYC).", "Together these used 5.0 vCPU-hours."]}}